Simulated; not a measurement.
{"formula": "HfZrCN", "space_group": "R3m", "property": "surface energy and work function", "of": {"face": "(0 0 0 1)", "terminations": ["N, with Hf at 1.32 Å beneath it as cut", "Zr, with C at 1.34 Å beneath it as cut"]}, "method": {"name": "r²SCAN on a slab", "program": "dft", "known_error": "In our r²SCAN tests, work functions were 0.2 eV too low on average and up to 0.7 (37 faces of 16 crystals), and five elements' mean surface energies within 21% of measurement; compounds' are untested."}, "notes": ["The surface stress is rough: in our test on one face of a metal, it went from 0.8 to 1.9 N/m with the mesh and the thickness.", "The cut breaks 32.5 Hf–Zr (3.30 Å) and 32.5 Zr–N (2.34 Å) bonds per nm², for the two new faces together.", "The slab's two sides differ, so its energy and stress are their means, and any pair of numbers is in the order of the terminations.", "The slab is bare and stoichiometric. A learned potential (PET-OMat) chose its cut and starting positions, from which r²SCAN relaxed it, with its middle held. A reconstruction may have been missed, and no other thickness was tried.", "The values leave out spin–orbit coupling."], "values": {"mean_surface_energy_J_per_m2": 3.54, "work_function_eV": [7.22, 4.54], "mean_tensile_surface_stress_averaged_over_directions_N_per_m": -3.0, "outer_atoms_move_out_from_slab_middle_A": [{"N": -0.29}, {"Zr": -0.09}]}, "structure": {"cell": {"a": 3.264, "c": 16.015}, "sites": [["Hf", "3a", 0, 0, 0], ["Zr", "3a", 0, 0, 0.4977], ["C", "3a", 0, 0, 0.7473], ["N", "3a", 0, 0, 0.2506]], "relaxed_in": "r²SCAN", "starting_structure": "a calculated one from the Materials Project", "slab": {"atoms": 12, "thickness_A": 16.0, "surface_cell": {"a": 3.26, "b": 3.26, "gamma": 120.0}}}, "ground_state": {"method": "r²SCAN", "program": "dft", "energy_above_hull_meV_per_atom": 8, "magnetic_order": "none"}, "notes_on_the_results": {"notes": ["Another cut of this face gives 2.84 J/m², as the mean of its two sides."]}, "run_times": {"this_property": ["The learned potential PET-OMat, first guess at the structure, which DFT may not use (4 atoms): 7 s on 4 vCPUs (Intel Xeon).", "The learned potential PET-OMat, screening and relaxations of candidate slabs, 3 runs (at most 112 atoms): from 19 s (1 face) to 2.4 min (13 faces) on 16 vCPUs, summing to 3.1 min.", "r²SCAN relaxation in a fixed cell (28 atoms, 72 k-points, cell with vacuum, 6 steps): 4.4 min on 4 vCPUs (Intel Xeon Platinum 8488C).", "r²SCAN relaxation in a fixed cell, 5 runs (cell with vacuum): from 14 s (12 atoms, 144 k-points, 5 steps) to 5.2 min (48 atoms, 42 k-points, 6 steps) on 16 vCPUs, summing to 8.4 min.", "r²SCAN single point, 7 runs: from 26 s (8 atoms, 2,160 k-points) to 3.8 min (48 atoms, 90 k-points, cell with vacuum) on 16 vCPUs, summing to 12 min.", "r²SCAN single point, 4 runs: from 41 s (4 atoms, 3,757 k-points) to 2.6 min (4 atoms, 4,080 k-points) on 4 vCPUs, summing to 6.6 min.", "Together these used 7.0 vCPU-hours.", "These runs were for 6 cuts of its faces together."]}}